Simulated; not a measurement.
{"formula": "CrO(AsO4)", "space_group": "P2_1/c", "property": "band gap", "method": {"name": "HSE06, without phonons or spin–orbit coupling", "program": "dft", "known_error": "In our tests on 44 magnetic insulators of 3d metals, HSE06 missed the measured gap, mostly an edge of absorption, by 0.7 eV on average, and was usually too wide."}, "notes": ["The least direct gap is taken within one spin.", "HSE06's band edges were sought on its k-mesh, at points where the ground state's bands lie at or near their edges, and where its own levels pointed to a narrower gap. So a place that symmetry doesn't fix is usually taken from those bands, and is only rough.", "Excitations within a partly filled d shell can absorb light far below this gap.", "Coordinates of k are in the reciprocal axes of the conventional cell.", "The remaining notes are on the crystal's structure and ground state.", "r²SCAN+U+rVV10 can choose the wrong magnetic order, or give one to a crystal that really has none."], "caution": "The crystal's structure or ground state is in some doubt; see the notes after the results.", "values": {"band_gap_eV": 3.06, "gap_type": "indirect", "valence_top_at": "near k = (0.17, 0, 0.19)", "conduction_bottom_at": "near k = (0.5, 0.29, 0)", "least_direct_gap_eV": 3.1, "least_direct_gap_at": "near k = (0.5, 0.38, 0)", "sizes_of_the_largest_moments_within_atomic_spheres_μB": {"Cr": 0.93, "O": 0.28}}, "structure": {"cell": {"a": 6.236, "b": 7.985, "c": 8.81, "beta": 134.7}, "sites": [["Cr", "4e", 0.1161, 0.1703, 0.1595], ["As", "4e", 0.3853, 0.748, 0.8426], ["O", "4e", 0.0945, 0.1385, 0.6342], ["O", "4e", 0.1151, 0.6128, 0.6407], ["O", "4e", 0.242, 0.6261, 0.4066], ["O", "4e", 0.3212, 0.1355, 0.4426], ["O", "4e", 0.4847, 0.1333, 0.2363]], "relaxed_in": "r²SCAN+U+rVV10 (U = 1 eV on Cr)", "starting_structure": "a guess, made by putting other elements into another crystal's structure, and relaxing or resizing it with learned potentials"}, "ground_state": {"method": "r²SCAN+U+rVV10", "program": "dft", "energy_above_hull_meV_per_atom": 55, "band_gap_eV": 1.51, "magnetic_order": "ferromagnetic"}, "notes_on_the_results": {"notes": ["Both edges belong to the majority spin.", "The remaining notes are on the crystal's structure and ground state.", "The crystal's strongest bonds, judged by their lengths, formed layers before its relaxation, and now form a three-dimensional network."]}, "run_times": {"this_property": ["HSE06 single point with band energies (28 atoms, 24 k-points, bands at 8 k-points, spin-polarised): 46 s on 16 vCPUs (AMD EPYC)."]}}